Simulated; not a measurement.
{"material": "Pnma PdGe(101) on P6₃/mmc Sr(10-10)", "family": "joints between two conductors", "design": {"substrate": "Sr", "film": "PdGe", "fit": 1}, "method": "One abrupt interface between two stoichiometric slabs in vacuum, at 0 K, with the film strained to the substrate. Indices are on the axes of each space group's standard setting. Each crystal was relaxed beforehand in r²SCAN+rVV10 in VASP. The learned potential PET-MAD ranked its faces and endings, and with D3 chose the arrangement, and but for magnetic metals and some other magnets set the film's thinning and inner displacements and each slab's far face, which DFT holds as they are. r²SCAN+rVV10 in our DFT code (PAW, 480 eV, dipole correction) relaxed up to 6 Å on each side of the interface, and the same atoms of each slab alone, for up to three pairs of endings. The values are those of the pair with the highest work of separation less the cost of its two cuts, which is the potential's less what the bare slabs gain in DFT.", "check_against_measurements": {"summary": "The works were compared with published values for 30 pairs. The 6 pairs of solid elements, whose values rest on estimated surface energies, were 0.27 J/m² off (root mean square), but the 24 of a metal on a carbide, nitride or boride, mostly measured as liquid drops and then raised by 28% (the median by which the solid metals' calculated surface energies exceed their liquids' measured surface tensions), were 1.3 J/m² too high on average, and their differences hardly beat predicting none (1.15 against 1.26 J/m²). The work functions of 41 faces, nearly all of elements, were 0.31 eV off, and 0.11 eV too low on average. Works between other compounds, and the distance, are unchecked. About a fifth of the library was added after this comparison: most of its magnets, ordered alloys and semimetals, every crystal of over 24 atoms, and those with Pr, Nd or a noble gas.", "properties": {"work of separation": {"bar": "missed, with an error in a change of 1.18 J/m², against a bar of 0.45 and 1.44 for predicting no change", "least_change_taken_as_resolved": "1.45 J/m²"}, "contact potential": {"bar": "missed, with an error in a change of 0.41 eV, against a bar of 0.30 and 0.82 for predicting no change", "least_change_taken_as_resolved": "0.45 eV"}}}, "warnings": ["Nothing tests how far the two crystals would react in time, or whether this interface could be grown. Other faces, endings or oxygen contents can give very different values."], "substrate": {"formula": "Sr", "space_group": "P6_3/mmc", "lattice_lengths_A": [4.275, 4.275, 7.102], "face": "(10-10)", "cells_in_the_ending": 1, "outer_planes_before_relaxing": "Sr, Sr at 1.2 Å", "bare_work_function_eV": 2.64}, "film": {"formula": "PdGe", "space_group": "Pnma", "lattice_lengths_A": [5.766, 3.518, 6.301], "face": "(101)", "cells_in_the_ending": 1, "outer_planes_before_relaxing": "Ge, Pd₂Ge at 0.8 Å, Pd₂Ge at 2.5 Å", "on_the_relaxed_bare_face": "each element's outermost atom lies at a depth of 0.0 Å for Ge and 0.8 Å for Pd", "note": "The lattice lengths are the unstrained crystal's, and the bare levels the strained film's.", "bare_work_function_eV": 4.89}, "fit": "2 cells of PdGe(101) on 2 of Sr(10-10), with [010] along [0001], in 60.7 Å² and 64 atoms; the film is strained by +0.9% and +0.1% in the plane and −0.3% along its normal", "values": {"work_of_separation_J_per_m2": 2.22, "shortest_distance_across_A": 2.87, "contact_potential_eV": 2.25}, "standard_errors": {}, "definitions": {"work_of_separation_J_per_m2": "The energy to part the interface into two relaxed slabs, with the film still strained.", "shortest_distance_across_A": "The shortest distance between an atom of the substrate and one of the film.", "contact_potential_eV": "The film's work function less the substrate's, on the bare faces that join."}, "search": ["the learned potential PET-MAD, with D3's dispersion, relaxed 32 placings of 2 pairs of endings, and has a work of separation of 2.13 J/m² for this one", "Sr ends, before relaxing and in one cell of its face, in Sr, Sr at 1.2 Å", "PdGe ends, before relaxing and in one cell of its face, in Ge, Pd₂Ge at 0.8 Å, Pd₂Ge at 2.5 Å"], "other_endings": ["in the same DFT with PdGe ending in Pd₂Ge, Ge at 0.9 Å, Ge at 1.8 Å, Pd₂Ge at 2.6 Å, which ranks 0.22 J/m² behind: contact potential +2.05 eV and work of separation 2.05 J/m², with a bare work function of 4.69 eV for PdGe and Pd–Sr nearest across (its joined cell's furthest atom, of Sr, moved 1.02 Å)"], "bonding": "shortest distance across 2.87 Å (Pd–Sr, the film's atom first); contacts within 1.17 times their covalent radii and 0.7 Å of both atoms' shortest: Pd–Sr 6.6 per nm² at 2.87–3.62 Å, Ge–Sr 21.4 per nm² at 3.11–3.67 Å", "structure": {"cell_A": [[0.0, 7.102, 0.0], [-8.551, 0.0, 0.0], [0.0, 0.0, 38.4]], "symbols": "Sr Sr Sr Sr Sr Sr Sr Sr Sr Sr Sr Sr Sr Sr Sr Sr Ge Ge Pd Pd Pd Pd Ge Ge Ge Ge Pd Pd Pd Pd Ge Ge Ge Ge Pd Pd Pd Pd Ge Ge Ge Ge Pd Pd Pd Pd Ge Ge Ge Ge Pd Pd Pd Pd Ge Ge Ge Ge Pd Pd Pd Pd Ge Ge", "substrate_atoms": 16, "positions_from_the_learned_potential_A": [[-2.14, 5.32, 6.56], [-4.27, 1.77, 7.75], [-8.55, 5.33, 10.2], [-2.14, 1.78, 11.44], [-2.14, 5.33, 13.91], [-4.33, 1.78, 14.94], [-8.52, 5.35, 18.19], [-2.14, 1.82, 18.27], [-6.41, 5.32, 6.56], [-8.55, 1.77, 7.75], [-4.27, 5.33, 10.2], [-6.41, 1.78, 11.44], [-6.41, 5.33, 13.91], [-8.51, 1.78, 14.96], [-4.36, 5.35, 17.74], [-6.53, 1.8, 18.86], [-3.04, 5.34, 31.84], [-6.67, 5.35, 31.3], [-4.83, 0.02, 31.05], [-0.65, 5.35, 30.91], [-7.33, 0.03, 29.46], [-3.16, 5.35, 29.37], [-1.3, 0.03, 29.31], [-4.88, 0.02, 28.62], [-7.04, 5.35, 27.7], [-2.05, 5.35, 27.02], [-0.24, 0.02, 26.86], [-4.55, 5.35, 26.83], [-2.73, 7.06, 25.26], [-7.04, 5.35, 25.22], [-5.23, 0.03, 25.05], [-0.22, 0.01, 24.36], [-2.39, 5.35, 23.36], [-5.9, 5.35, 22.91], [-4.11, 0.07, 22.72], [-8.49, 5.35, 22.58], [-6.54, 6.92, 21.12], [-2.36, 5.36, 20.89], [-0.49, 0.08, 20.66], [-4.09, 0.09, 20.22], [-3.04, 1.79, 31.84], [-6.67, 1.8, 31.3], [-4.83, 3.57, 31.05], [-0.65, 1.8, 30.91], [-7.33, 3.58, 29.46], [-3.16, 1.8, 29.37], [-1.3, 3.58, 29.31], [-4.88, 3.57, 28.62], [-7.04, 1.8, 27.7], [-2.05, 1.8, 27.02], [-0.24, 3.58, 26.86], [-4.55, 1.8, 26.83], [-2.73, 3.65, 25.26], [-7.04, 1.8, 25.18], [-5.23, 3.56, 25.05], [-0.22, 3.59, 24.36], [-2.35, 1.8, 23.61], [-5.98, 1.8, 22.61], [-4.11, 3.53, 22.72], [-8.44, 1.81, 22.59], [-6.54, 3.79, 21.12], [-2.36, 1.8, 21.2], [-0.49, 3.53, 20.66], [-4.09, 3.52, 20.22]], "relaxed_positions_A": [[-2.14, 5.32, 6.56], [-4.27, 1.77, 7.75], [-8.55, 5.33, 10.2], [-2.14, 1.78, 11.44], [-2.14, 5.33, 13.91], [-4.32, 1.78, 14.96], [-8.49, 5.35, 18.18], [-2.14, 1.8, 18.31], [-6.41, 5.32, 6.56], [-8.55, 1.77, 7.75], [-4.27, 5.33, 10.2], [-6.41, 1.78, 11.44], [-6.41, 5.33, 13.91], [-8.48, 1.78, 15.02], [-4.36, 5.35, 17.63], [-6.43, 1.8, 18.86], [-3.04, 5.34, 31.82], [-6.67, 5.35, 31.28], [-4.82, 0.02, 31.03], [-0.64, 5.35, 30.89], [-7.33, 0.03, 29.44], [-3.15, 5.35, 29.35], [-1.29, 0.03, 29.3], [-4.87, 0.02, 28.6], [-7.03, 5.35, 27.68], [-2.04, 5.35, 27.0], [-0.24, 0.02, 26.84], [-4.54, 5.35, 26.81], [-2.73, 7.07, 25.25], [-7.05, 5.35, 25.23], [-5.23, 0.04, 25.05], [-0.21, 0.02, 24.36], [-2.38, 5.35, 23.4], [-5.9, 5.35, 22.91], [-4.13, 0.06, 22.71], [-8.49, 5.35, 22.57], [-6.52, 6.85, 21.05], [-2.33, 5.35, 20.9], [-0.47, 0.08, 20.71], [-4.07, -0.0, 20.19], [-3.04, 1.79, 31.82], [-6.67, 1.8, 31.28], [-4.82, 3.57, 31.03], [-0.64, 1.8, 30.89], [-7.33, 3.58, 29.44], [-3.15, 1.8, 29.35], [-1.29, 3.58, 29.3], [-4.87, 3.57, 28.6], [-7.03, 1.8, 27.68], [-2.04, 1.8, 27.0], [-0.24, 3.58, 26.84], [-4.54, 1.8, 26.81], [-2.73, 3.63, 25.25], [-7.04, 1.8, 25.19], [-5.23, 3.56, 25.05], [-0.21, 3.58, 24.36], [-2.36, 1.8, 23.6], [-5.97, 1.8, 22.5], [-4.13, 3.53, 22.71], [-8.43, 1.8, 22.58], [-6.52, 3.85, 21.05], [-2.39, 1.8, 21.17], [-0.47, 3.52, 20.71], [-4.07, 3.6, 20.19]], "largest_force_eV_per_A": 0.039}, "run_times": ["structure search with the learned potential PET-MAD and D3 (64 atoms): 158 s on 16 vCPUs (AMD EPYC).", "r²SCAN+rVV10 relaxation of a slab in our DFT code, 4 runs (48 to 64 atoms): 72 to 132 s each on 16 vCPUs (AMD EPYC).", "r²SCAN+rVV10 single point of a slab in our DFT code, 4 runs (48 to 64 atoms): 73 to 147 s each on 16 vCPUs (AMD EPYC).", "r²SCAN+rVV10 relaxation of a slab in our DFT code (16 atoms): 41 s on 16 vCPUs (AMD EPYC).", "r²SCAN+rVV10 single point of a slab in our DFT code (16 atoms): 65 s on 16 vCPUs (AMD EPYC)."]}